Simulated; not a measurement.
{"formula": "Nb4Ir5In", "space_group": "P4/mmm", "property": "Mössbauer parameters", "of": {"nucleus": "193Ir"}, "method": {"name": "r²SCAN", "program": "dft", "known_error": "These runs use's own PAW data, which differ from the ground state's."}, "notes": ["Spin–orbit coupling is left out, which can move the gradients at and beside Ir and In. In our tests it moved some heavy elements' by next to nothing, and Bi's in Bi₂Se₃ by over half."], "caution": "Some of these results are doubtful; see the notes after them.", "structure": {"cell": {"a": 2.896, "c": 19.128}, "sites": [["Nb", "2g", 0, 0, 0.0999], ["Nb", "2g", 0, 0, 0.3001], ["Ir", "1c", 0.5, 0.5, 0], ["Ir", "2h", 0.5, 0.5, 0.1997], ["Ir", "2h", 0.5, 0.5, 0.3963], ["In", "1b", 0, 0, 0.5]], "relaxed_in": "r²SCAN", "starting_structure": "a calculated one from the Alexandria database"}, "values": {"sites": {"Ir1": {"isomer_shift_mm_per_s": 1.09, "quadrupole_splitting_mm_per_s": 0.83, "Vzz_1e21_V_per_m2": 5.41, "asymmetry": 0, "Vzz_axis": "along c"}, "Ir2": {"isomer_shift_mm_per_s": 1.09, "quadrupole_splitting_mm_per_s": 0.76, "Vzz_1e21_V_per_m2": 4.91, "asymmetry": 0, "Vzz_axis": "along c"}, "Ir3": {"isomer_shift_mm_per_s": 0.35, "quadrupole_splitting_mm_per_s": 2.43, "Vzz_1e21_V_per_m2": 15.7, "asymmetry": 0, "Vzz_axis": "along c"}}, "mean_isomer_shift_mm_per_s": 0.79}, "ground_state": {"method": "r²SCAN", "program": "dft", "energy_above_hull_meV_per_atom": 42, "magnetic_order": "none"}, "notes_on_the_results": {"notes": ["The parameters are for atoms at rest. Velocities are for the γ ray of 73 keV. The splitting has the sign of eQVzz, for the ground level's tabulated quadrupole moment Q of +751 mb (Stone, IAEA, INDC(NDS)-0833, 2021). A site's number counts its element's sites in the structure's order.", "At Ir2, a coarser mesh of k-points changes the quadrupole splitting by 0.06 mm/s.", "By Löwdin's projections in the DFT code, Ir1's d orbitals hold 7.91 electrons, and dxy + dx²−y² − (dxz + dyz)/2 − dz² is 0.00, with z along the axis of Vzz; Ir2's d orbitals hold 7.91 electrons, and dxy + dx²−y² − (dxz + dyz)/2 − dz² is −0.03, with z along the axis of Vzz; Ir3's d orbitals hold 8.05 electrons, and dxy + dx²−y² − (dxz + dyz)/2 − dz² is −0.06, with z along the axis of Vzz. These counts move charge from anions to cations, so they compare only between sites with like neighbours, and to about 0.03 electron. A positive imbalance makes Vzz more positive, but uneven p orbitals, which aren't counted, often outweigh it.", "The isomer shift is against Ir metal, from the density at the nucleus by a straight line that is fitted to the measured shifts of 7 sites. So few sites make the known error itself unsure, and five of them are complex ions, which we calculated in salts of our own choice."]}, "run_times": {"this_property": ["r²SCAN single point with electric field gradients (10 atoms, 2,352 k-points): 2.9 min on 4 vCPUs (Intel Xeon).", "r²SCAN single point with electric field gradients on a coarser k-mesh as a check (10 atoms, 1,156 k-points): 28 s on 4 vCPUs (Intel Xeon).", "r²SCAN single point (10 atoms, 576 k-points): 31 s on 4 vCPUs (AMD EPYC).", "Together these used 16 vCPU-minutes."]}}